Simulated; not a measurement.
{"formula": "Bi2O2Se", "space_group": "I4/mmm", "property": "Seebeck coefficient against doping and temperature", "of": {"carriers": "holes"}, "method": {"name": "Boltzmann equation at a constant relaxation time, on r²SCAN's bands with spin–orbit coupling", "program": "The DFT code and BoltzTraP2 26.3.1", "known_error": "In our tests on 18 doped crystals with gaps under 1 eV in r²SCAN, it missed 76 measured coefficients by 24 μV/K in the median, and nine in ten by under 100."}, "notes": ["BoltzTraP2 interpolated the bands from 435 k-points that symmetry leaves distinct, and misses further points near the edges by about 1 meV.", "Each mass is that of one parabolic band with as many holes and the same conductivity or Seebeck coefficient. Those are of the holes alone, and count the undoped crystal's own among them.", "While one sign of carrier conducts, the coefficient depends on how the relaxation time changes with energy, and not on its length. The second set of values has scattering in proportion to the density of states, which in doped crystals missed measurements by more, nearly always falling short, and sometimes had the wrong sign.", "Doping only moves the Fermi level in the static crystal's bands, which is crude at 10²¹ per cm³. Phonon drag and polarons are left out, and whether the crystal can be so doped or so heated isn't calculated.", "The remaining notes are on the crystal's structure and ground state.", "Without spin–orbit coupling, the gap in r²SCAN of a compound of Pb, Bi or Po can be far wider than the real one, as it is in PbTe and Bi₂Te₃.", "With spin–orbit coupling a gap in r²SCAN is usually too narrow, so it needn't be nearer the real one than the gap without."], "caution": "Some of these results are doubtful; see the notes after them.", "structure": {"cell": {"a": 3.893, "c": 12.287}, "sites": [["Bi", "4e", 0, 0, 0.3524], ["O", "4d", 0, 0.5, 0.25], ["Se", "2a", 0, 0, 0]], "relaxed_in": "r²SCAN", "starting_structure": "a calculated one from the Materials Project"}, "values": {"net_doping_per_cm3": [1e+18, 1e+19, 1e+20, 1e+21], "seebeck_coefficient_microvolt_per_K": {"300 K": [622, 424, 228, 88], "600 K": [510, 525, 332, 163], "900 K": [-115, 331, 389, 207]}, "seebeck_coefficient_with_scattering_by_density_of_states_microvolt_per_K": {"300 K": [586, 388, 191, 25], "600 K": [-462, 353, 266, 95], "900 K": [-303, -342, 196, 152]}, "seebeck_coefficient_by_axis_microvolt_per_K": {"a": {"300 K": [621, 423, 228, 87], "600 K": [528, 524, 331, 161], "900 K": [-98, 346, 388, 206]}, "c": {"300 K": [662, 464, 277, 171], "600 K": [-98, 609, 440, 252], "900 K": [-310, -39, 463, 284]}}, "conductivity_over_relaxation_time_1e18_per_ohm_m_s": {"300 K": [0.044, 0.44, 4.2, 32], "600 K": [0.043, 0.35, 3.4, 30], "900 K": [0.4, 0.42, 3.0, 28]}, "conductivity_over_relaxation_time_by_axis_1e18_per_ohm_m_s": {"a": {"300 K": [0.065, 0.65, 6.3, 48], "600 K": [0.063, 0.52, 5.1, 44], "900 K": [0.55, 0.61, 4.4, 40]}, "c": {"300 K": [0.00081, 0.0081, 0.081, 1.1], "600 K": [0.0035, 0.013, 0.13, 1.6], "900 K": [0.098, 0.05, 0.18, 2.0]}}, "undoped_seebeck_coefficient_microvolt_per_K": {"600 K": -234, "900 K": -165}, "undoped_seebeck_coefficient_with_scattering_by_density_of_states_microvolt_per_K": {"600 K": -453, "900 K": -291}, "undoped_seebeck_coefficient_by_axis_microvolt_per_K": {"a": {"600 K": -210, "900 K": -151}, "c": {"600 K": -472, "900 K": -316}}, "undoped_conductivity_over_relaxation_time_1e18_per_ohm_m_s": {"600 K": 0.038, "900 K": 0.43}, "undoped_conductivity_over_relaxation_time_by_axis_1e18_per_ohm_m_s": {"a": {"600 K": 0.052, "900 K": 0.6}, "c": {"600 K": 0.01, "900 K": 0.11}}, "undoped_carriers_of_each_sign_per_cm3": {"600 K": 2.3e+17, "900 K": 3e+18}, "fermi_level_below_the_valence_band_top_eV": {"300 K": [-0.13, -0.07, -0.01, 0.1], "600 K": [-0.32, -0.2, -0.08, 0.07], "900 K": [-0.43, -0.35, -0.17, 0.03]}, "conductivity_mass_in_electron_masses": {"300 K": [0.64, 0.65, 0.67, 0.87], "600 K": [0.81, 0.81, 0.83, 0.94], "900 K": [0.94, 0.94, 0.95, 1.0]}, "seebeck_mass_in_electron_masses": {"300 K": [2.7, 2.7, 2.6, 3.1], "600 K": [3.0, 3.0, 3.1, 3.4], "900 K": [3.3, 3.3, 3.3, 3.4]}, "highest_power_factor_over_relaxation_time_1e10_W_per_m_K2_s": {"300 K": 25, "600 K": 79, "900 K": 120}, "doping_at_that_power_factor_per_cm3": {"300 K": 1e+21, "600 K": 1e+21, "900 K": 1e+21}, "seebeck_coefficient_at_that_power_factor_microvolt_per_K": {"300 K": 88, "600 K": 163, "900 K": 207}, "with_a_coefficient_of_at_least_100_microvolt_per_K": {"highest_power_factor_over_relaxation_time_1e10_W_per_m_K2_s": {"300 K": 25}, "doping_at_that_power_factor_per_cm3": {"300 K": 2e+20}, "seebeck_coefficient_at_that_power_factor_microvolt_per_K": {"300 K": 159}}, "gap_of_these_bands_eV": 0.58}, "ground_state": {"method": "r²SCAN", "program": "dft", "energy_above_hull_meV_per_atom": 0, "magnetic_order": "none"}, "notes_on_the_results": {"notes": ["The undoped crystal's own electrons and holes change the coefficient by 10 μV/K or more up to 10¹⁸ per cm³ at 600 K and up to 10¹⁹ at 900 K, and the second set's often at heavier doping and lower temperature too. Those values, of which some even have their sign reversed, hang on the gap, and on giving electrons and holes the same relaxation time. r²SCAN usually makes a gap too narrow. HSE06 gives these bands a gap of 0.82 eV.", "The bands have a gap of 0.58 eV, against a gap of 0.84 eV without spin–orbit coupling.", "Within 0.3 eV of their top, the valence bands have maxima at the zone-boundary point k = (0.5, 0, 0.5) (2 valleys). Here k is in the reciprocal axes of the conventional cell. Valleys with a barrier of under 15 meV between them count as one.", "The undoped values hang on the gap, and the coefficient above all on the assumption that electrons and holes have the same relaxation time. At 300 K the gap is too wide for the sums to give them.", "The values without an axis are for grains of all orientations side by side. It can conduct under 5% as well along c as it does at best, so the coefficient there is of little use, and a few carriers of the other sign can set it.", "The highest power factor is sought among the dopings of 10¹⁷ to 10²¹ per cm³ that give the coefficient the carriers' own sign, and leave the Fermi level within 0.5 eV of the gap. At 300, 600 and 900 K it is still rising at one of those limits. At 300 K its coefficient is under 100 μV/K in size, so the carriers' own conduction of heat would leave a poor thermoelectric."]}, "run_times": {"this_property": ["r²SCAN+SOC single point with band energies, 2 runs (5 atoms, 243 k-points): 27 s (bands at 3 k-points) and 58 s (bands at 48 k-points) on 4 vCPUs (Intel Xeon).", "r²SCAN+SOC single point with band energies, 2 runs (5 atoms, 243 k-points): 27 s (bands at 164 k-points) and 33 s (bands at 260 k-points) on 16 vCPUs (AMD EPYC).", "BoltzTraP2, band interpolation and Boltzmann transport (5 atoms, 4 bands, 435 irreducible k-points): 20 s on 4 vCPUs (AMD EPYC).", "BoltzTraP2, band interpolation and search for valleys (5 atoms, 4 bands, 435 irreducible k-points): 20 s on 4 vCPUs (AMD EPYC).", "Together these used 24 vCPU-minutes."]}}